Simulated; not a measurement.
{"formula": "NbRu3", "space_group": "I4/mmm", "property": "plasma frequency and Fermi velocity", "method": {"name": "r²SCAN", "program": "The DFT code and BoltzTraP2 26.3.1", "known_error": "In our tests on 28 metals, its plasma frequencies missed the measured ones by 13% in the median and were mostly too high, most of all in the magnets Fe and FeSn, at 1.7 and 2.6 times the measured."}, "notes": ["BoltzTraP2 interpolated the bands from 725 irreducible k-points. The sums over the Fermi surface are at 300 K, without spin–orbit coupling. The plasma frequency is Drude's, unscreened. All electrons are taken to have one mean free path λ, which isn't calculated. Correlations that make electrons heavier are left out."], "caution": "The crystal's structure or ground state is in some doubt; see the notes after the results.", "structure": {"cell": {"a": 3.859, "c": 7.821}, "sites": [["Nb", "2a", 0, 0, 0], ["Ru", "2b", 0, 0, 0.5], ["Ru", "4d", 0, 0.5, 0.25]], "relaxed_in": "r²SCAN", "starting_structure": "a calculated one from the Alexandria database"}, "values": {"plasma_frequency_eV": 7.12, "rms_fermi_velocity_1e5_m_per_s": 5.59, "resistivity_times_mean_free_path_1e-16_ohm_m2": 5.73, "lowest_plasma_frequency_eV": 7.03, "highest_plasma_frequency_eV": 7.28, "resistivity_times_mean_free_path_along_best_axis_1e-16_ohm_m2": 5.53, "resistivity_times_mean_free_path_along_worst_axis_1e-16_ohm_m2": 5.83}, "ground_state": {"method": "r²SCAN", "program": "dft", "energy_above_hull_meV_per_atom": 107, "magnetic_order": "none"}, "notes_on_the_results": {"notes": ["The plasma frequency is 7.03 eV in the ab plane and 7.28 along c, with a root mean square of 7.12. On their own k-mesh, these sums have 0.90 states per eV and atom at the Fermi level.", "The resistivity times λ is 5.83 × 10⁻¹⁶ Ω m² in the ab plane and 5.53 along c, with a harmonic mean of 5.73.", "The remaining notes are on the crystal's structure and ground state.", "Another structure of this formula, one from our own calculations in space group C2/m, lies 101 meV per atom below the crystal."]}, "run_times": {"this_property": ["r²SCAN single point with band energies, 5 runs (4 atoms, 800 k-points): from 9 s (bands at 114 k-points) to 28 s (bands at 725 k-points) on 4 vCPUs (Intel Xeon), summing to 93 s.", "BoltzTraP2, band interpolation and Boltzmann transport, 3 runs (4 atoms, 6 bands): from 10 s (114 irreducible k-points) to 15 s (725 irreducible k-points) on 4 vCPUs (Intel Xeon), summing to 38 s.", "Together these used 8.7 vCPU-minutes."]}}